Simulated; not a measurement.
{"formula": "NaMn2Te4", "space_group": "R-3m", "property": "band gap", "method": {"name": "HSE06, without phonons or spin–orbit coupling", "program": "dft", "known_error": "In our tests HSE06 left no gap in two magnets that are measured to have one of about 1 eV or more."}, "notes": ["The calculation keeps the crystal's symmetry, so it could miss a gap that needs orbitals or charges to order, or atoms to pair.", "The remaining notes are on the crystal's structure and ground state.", "r²SCAN+rVV10 can give a metal moments that are too large, or that the real one lacks, and can choose the wrong order."], "values": {"band_gap_eV": 0.0}, "structure": {"cell": {"a": 4.016, "c": 39.355}, "sites": [["Na", "3a", 0, 0, 0], ["Mn", "6c", 0, 0, 0.4275], ["Te", "6c", 0, 0, 0.1327], ["Te", "6c", 0, 0, 0.278]], "relaxed_in": "r²SCAN+rVV10", "starting_structure": "a calculated one from the Alexandria database"}, "ground_state": {"method": "r²SCAN+rVV10", "program": "dft", "energy_above_hull_meV_per_atom": 21, "band_gap_eV": 0.0, "band_gap_with_spin_orbit_eV": 0.0, "magnetic_order": "ferromagnetic"}, "notes_on_the_results": {"notes": ["It isn't counted as a half-metal in HSE06: the minority spin has a gap of 1.37 eV, but the Fermi level lies at or beyond its lower edge."]}, "run_times": {"this_property": ["HSE06 single point with band energies, 2 runs (7 atoms, 100 k-points, bands at 4 k-points, spin-polarised): 67 to 78 s each on 16 vCPUs (Intel Xeon).", "PBEsol+U single point, 2 runs (7 atoms, 16 k-points, spin-polarised): 6 s each on 4 vCPUs (Intel Xeon).", "PBEsol+U search for the lowest filling of the orbitals (7 atoms, 16 k-points, spin-polarised, light settings): 4 s on 4 vCPUs (Intel Xeon).", "Together these used 40 vCPU-minutes."]}}